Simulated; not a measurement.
{"formula": "C6H12N2NiO6", "space_group": "P2_1", "property": "refractive index and optical absorption", "method": {"name": "r²SCAN+U+rVV10 by independent particles, moved to HSE06's gap, without excitons, local fields, phonons or spin–orbit coupling", "program": "dft", "known_error": "We have no test on magnets, and in our tests on 54 other crystals with direct gaps over 1.2 eV, it missed the refractive index measured below the gap by 3% on average."}, "notes": ["In a magnet one shift for all transitions is crude, and those within an ion's own shell, which colour many such crystals, are missing. Local fields would lower the index and the absorption most for light polarised perpendicular to its chains.", "The onsets share the error of HSE06's gap. In our tests on 44 magnetic insulators of 3d metals, HSE06 missed the measured gap, mostly an edge of absorption, by 0.7 eV on average, and was usually too wide.", "The remaining notes are on the crystal's structure and ground state.", "In our tests on oxides of divalent Mn or Ni, the gap in r²SCAN with a U was mostly too narrow, by up to 1.8 eV.", "r²SCAN+U+rVV10 can choose the wrong magnetic order, or give one to a crystal that really has none."], "caution": "Some of these results are doubtful; see the notes after them.", "structure": {"cell": {"a": 5.623, "b": 8.124, "c": 9.776, "beta": 91.33}, "sites": [["N", "2a", 0.0401, 0, 0.3734], ["N", "2a", 0.3028, 0.0322, 0.0816], ["H", "2a", 0.0743, 0.1166, 0.69], ["H", "2a", 0.1044, 0.8821, 0.3757], ["H", "2a", 0.0879, 0.3955, 0.3713], ["H", "2a", 0.1555, 0.0724, 0.4291], ["H", "2a", 0.2378, 0.9368, 0.023], ["H", "2a", 0.2881, 0.3862, 0.5948], ["H", "2a", 0.3194, 0.904, 0.7673], ["H", "2a", 0.3644, 0.5009, 0.372], ["H", "2a", 0.3746, 0.52, 0.122], ["H", "2a", 0.4485, 0.9896, 0.1343], ["H", "2a", 0.4576, 0.7051, 0.2041], ["H", "2a", 0.4825, 0.7362, 0.9542], ["Ni", "2a", -0.0013, 0.0919, 0.1816], ["C", "2a", 0.1835, 0.5044, 0.4094], ["C", "2a", 0.1699, 0.2827, 0.9632], ["C", "2a", 0.1962, 0.4998, 0.5644], ["C", "2a", 0.3488, 0.6421, 0.6207], ["C", "2a", 0.3786, 0.1663, 0.9915], ["C", "2a", 0.4758, 0.103, 0.8571], ["O", "2a", 0.0221, 0.7574, 0.9757], ["O", "2a", 0.0655, 0.6503, 0.365], ["O", "2a", 0.2055, 0.3995, 0.8816], ["O", "2a", 0.2815, 0.704, 0.7358], ["O", "2a", 0.2887, 0.022, 0.7846], ["O", "2a", 0.474, 0.1877, 0.44]], "relaxed_in": "r²SCAN+U+rVV10 (U = 2.4 eV on Ni)", "starting_structure": "a measured one from the Crystallography Open Database"}, "values": {"refractive_index_at_long_wavelengths": 1.62, "electronic_permittivity": 2.62, "refractive_index_at_589_nm": 1.63, "refractive_index_at_589_nm_by_polarisation": {"at 44° from c": 1.59, "along b": 1.62, "at 43° from a": 1.69}, "birefringence_at_long_wavelengths": 0.097, "birefringence_at_589_nm": 0.105, "abbe_number": 58, "onset_of_direct_absorption_at_1_per_μm_eV": 5.01, "onset_above_band_gap_eV": 0.75, "onset_of_direct_absorption_at_10_per_μm_eV": 6.67, "direct_absorption_at_589_nm_per_μm": 0, "efficiency_of_an_ideal_solar_cell_0.5_μm_thick_by_direct_absorption_percent": 0.0}, "ground_state": {"method": "r²SCAN+U+rVV10", "program": "dft", "energy_above_hull_meV_per_atom": 141, "magnetic_order": "ferromagnetic", "kind_of_order_is_decided_in_this_method": false}, "notes_on_the_results": {"notes": ["Every transition is moved up by 1.31 eV, which makes the least direct gap 4.90 eV, as in HSE06. The band gap in HSE06 is 4.27 eV, and without a phonon or the flip of a spin nothing is absorbed between the two.", "The transition across r²SCAN+U+rVV10's least direct gap, at Γ, is forbidden or nearly so: its Kane energy 2|p|²/m is under 0.01 eV. The first transition at that point whose mean Kane energy is 1 eV or more lies 2.67 eV higher.", "Some polarisation reaches 1 per μm at 4.96 eV, but from 5.16 to 5.34 eV none does, and only at 5.67 eV do they all. The first polarisation lies at 37° from c and the last at 9° from c, 46° apart. In between, the strongest absorption falls back to 0.01 per μm, at 5.23 eV.", "Up to 12 eV, the mean ε₂, smoothed by 0.1 eV, has peaks of 0.44 at 6.0 eV, 1.9 at 8.1 eV and 2.1 at 10.3 eV.", "A weaker band lies below the main absorption, and the onset at 1 per μm may be either's.", "The remaining notes are on the crystal's structure and ground state.", "The magnetic order is undecided, since the lowest states are too close to rank with confidence."]}, "run_times": {"this_property": ["HSE06 single point with band energies (54 atoms, 18 k-points, bands at 6 k-points, spin-polarised): 3.7 min on 16 vCPUs (Intel Xeon).", "r²SCAN+U+rVV10 single point with independent-particle optics (54 atoms, 90 k-points, 45-point k-mesh for the optics, 230 bands, k·p interpolation between the k-points, spin-polarised): 1.8 min on 16 vCPUs (AMD EPYC).", "r²SCAN+U+rVV10 single point with independent-particle optics (54 atoms, 90 k-points, 1 k-point for the optics, 87 empty bands, spin-polarised): 3.7 min on 16 vCPUs (AMD EPYC).", "Together these used 2.5 vCPU-hours."]}}